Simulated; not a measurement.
{"formula": "BaSr(SeO4)2", "space_group": "R-3", "property": "band gap", "method": {"name": "HSE06, without phonons or spin–orbit coupling, but for the values that name the coupling", "program": "dft"}, "structure": {"cell": {"a": 5.334, "c": 23.062}, "sites": [["Ba", "3a", 0, 0, 0], ["Sr", "3b", 0, 0, 0.5], ["Se", "6c", 0, 0, 0.2548], ["O", "6c", 0, 0, 0.3262], ["O", "18f", 0.0219, 0.3967, 0.4346]], "relaxed_in": "r²SCAN", "starting_structure": "a calculated one from the Alexandria database"}, "values": {"band_gap_eV": 6.06, "gap_type": "direct", "valence_top_at": "Γ", "conduction_bottom_at": "Γ", "least_direct_gap_eV": 6.06, "band_gap_with_spin_orbit_eV": 6.05}, "ground_state": {"method": "r²SCAN", "program": "dft", "energy_above_hull_meV_per_atom": 52, "band_gap_eV": 4.79, "magnetic_order": "none"}, "notes_on_the_results": {"notes": ["The gap with spin–orbit coupling is HSE06's, less the 0.01 eV that the coupling takes from the gap in r²SCAN on this structure."], "on_the_method": {"known_error": "In our tests on 19 crystals other than halides to which it gave over 6 eV, HSE06 missed the measured gap, mostly an edge of absorption, by 0.65 eV on average, and was usually too narrow."}}, "run_times": {"this_property": ["HSE06 single point with band energies (12 atoms, 32 k-points, bands at 1 k-point): 21 s on 16 vCPUs (AMD EPYC).", "r²SCAN+SOC single point with band energies (12 atoms, 49 k-points, with a search for the band edges over many further k-points): 13 s on 16 vCPUs (AMD EPYC).", "Together these used 9.1 vCPU-minutes.", "Of these, the runs added for a study of the band edges with spin–orbit coupling (methods run: r²SCAN+SOC) used 3.5 vCPU-minutes.", "A calculation may also rest on runs that weren't added for it."]}}